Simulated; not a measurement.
{"formula": "CaInF5", "space_group": "C2/c", "property": "point defect", "of": {"defect": "La on Ca's site"}, "method": {"name": "r²SCAN supercell at one k-point, searched from several starting structures in PBEsol, corrected for its size, and set against HSE06's band edges", "program": "VASP 6.6.1, with our DFT code for the band edges and the permittivity, and pydefect 0.10.1 for the correction"}, "notes": ["Charges from +1 to −1 were calculated, in a supercell of 70 atoms whose images lie 10.4 Å apart. There, at one mean-value k-point, away from Γ, VASP relaxed twelve defect structures with PBEsol, and then, with r²SCAN, the best at each charge that the defect held. A relaxation stops, often at its first step in the second functional, once it is predicted to gain under 4 meV more in the first or 8 meV in the second, and that gain is counted. One that runs out of steps may have up to 50 meV left. The size correction (after Kumagai and Oba) uses a static permittivity of 4.7 to 9.2 by axis.", "Where La has a partly filled d or f shell, its levels are less sure, since r²SCAN misplaces such a shell.", "The remaining notes are on the crystal's structure and ground state.", "The gap of a halide in r²SCAN is typically 25 to 35% too narrow, by our tests."], "caution": "Some of these results are doubtful; see the notes after them.", "structure": {"cell": {"a": 9.325, "b": 6.735, "c": 7.945, "beta": 115.2}, "sites": [["Ca", "4e", 0, 0.4613, 0.25], ["In", "4a", 0, 0, 0], ["F", "4e", 0, 0.1044, 0.25], ["F", "8f", 0.0122, 0.3052, 0.9661], ["F", "8f", 0.2397, 0.025, 0.6255]], "relaxed_in": "r²SCAN", "starting_structure": "a calculated one, made by putting other elements into a structure from the Materials Project or the Crystallography Open Database and relaxing it with the learned potential PET-OMat"}, "values": {"host_band_gap_eV": 7.37, "stable_charges": [1, 0, -1], "transition_levels": [{"charges": "+1/0", "above_valence_band_eV": 5.65, "below_conduction_band_eV": 1.72, "kind": "electron localised at the defect"}, {"charges": "0/-1", "above_valence_band_eV": null, "below_conduction_band_eV": null}], "formation_energy_with_fermi_level_at_valence_band_top_eV": {"+1": -4.87, "0": 0.78, "-1": 7.39}, "formation_energy_with_fermi_level_in_mid_gap_eV": -1.19, "growth_for_these_energies": {"favours_the_defect": "most", "chemical_potentials_from_elements_at_0_K_eV": {"La": -6.87, "Ca": -5.29}, "in_equilibrium_with": ["the phases into which the crystal would decompose, in its place", "solid CaF₂ from the Materials Project", "solid InF₃ from the Materials Project", "solid InF₂ from Alexandria", "solid LaF₃ from the Materials Project"]}, "unpaired_electrons": {"+1": 0, "0": 1, "-1": 0}, "capture_of_a_carrier": {"charge_before": 0, "captures": "hole", "zero_phonon_line_eV": 5.65, "relaxation_energy_eV": 2.4, "mean_phonon_energy_meV": 43, "huang_rhys_factor": 55.7, "classical_barrier_to_nonradiative_capture_eV": 1.1, "emission_peak_if_radiative_eV": 3.25, "emission_width_at_300_K_eV": 0.92}}, "ground_state": {"method": "r²SCAN", "program": "our DFT code", "energy_above_hull_meV_per_atom": 32, "magnetic_order": "none"}, "notes_on_the_results": {"notes": ["Aligned by the mean electrostatic potential, HSE06's valence-band top lies 1.06 eV below r²SCAN's, and its conduction-band bottom 0.37 eV above r²SCAN's, whose gap is 5.95 eV with the supercell's settings. Unless it is said below, a deep level stays put while those edges move, so its depth changes by that edge's shift.", "At the level (+1/0) the electron is localised on a single In (one with 6 F neighbours). Its energy is taken from the orbital that it fills, in the distorted cell with that orbital empty, since r²SCAN would spread it out, and moves with the conduction-band bottom from r²SCAN to HSE06. The level (0/−1) isn't settled, since if the localised electron comes out too deep, it comes out too near the conduction band. The crossing (+1/−1) doesn't depend on that, and lies 6.13 eV above the valence-band top.", "At a charge of +1, it has 7 F at 2.28 to 2.49 Å, where Ca had 7 F at 2.20 to 2.53 Å. At a charge of −1, it has 7 F at 2.31 to 2.50 Å, where Ca had 7 F at 2.20 to 2.53 Å, and one F atom has moved 2.0 Å off its site. At a charge of 0 the defect has the localised electron. 55% of its orbital is on one In, with 32% in all on four F nearby. The In's 6 bonds to F, of 2.01 to 2.13 Å, lengthen by between 0.12 and 0.25 Å. The In moves 0.28 Å relative to those neighbours.", "These energies put the crystal 32 meV per atom above its competing phases of other formulas, so it is taken as level with them, which narrows the chemical potentials' range or fixes them.", "At a charge of 0 the defect can capture a hole from the valence-band top, which frees 5.65 eV. The atoms then move, by 7.2 amu^½ Å in mass-weighted distance, and give 2.40 eV to phonons, so the emission peaks at 3.25 eV. Of that relaxation, 0.54 eV is the correction for the cell's size, mostly for the ions' polarisation beyond it. The motion and its forces are only those within the cell. By the forces that set off that motion, the phonons' mean energy is 43 meV, and so the Huang–Rhys factor is 56. That makes the band 0.76 eV wide at half its height in the cold, and 0.92 eV at 300 K. The two states' parabolas cross 1.1 eV up, which is the classical barrier to capture without light. Any error in HSE06's gap passes into these energies. Stiff modes rule the phonons' mean energy, so the Huang–Rhys factor is a lower bound. The hole is taken from its band's edge, though by this method it first traps itself in this crystal, by 1.83 eV, which would lower the zero-phonon line by as much. In our tests in GaN, this method's emission peaks were 0.15 to 0.9 eV too low.", "By this method an electron also traps itself in the perfect crystal, by 0.93 eV, so no more than the rest of its depth binds it to the defect.", "These numbers aren't settled, and are only for information. Counted from the valence-band top, the runs put the level (0/−1) at 6.62 eV.", "F₂ is taken as no richer than at 1000 K and 1 bar, and all else is at 0 K. With the Fermi level less than 4.87 eV above the valence-band top its energy is below zero, so it would form until it had pushed the Fermi level back.", "The charge 0 may not be stable, since its electron moves with a band edge that may lie far beyond HSE06's. Only the nearest neighbours are listed, so longer bonds may be left out. HSE06 often makes so wide a gap too narrow, by a few tenths of an eV or, in the widest, by over 2 eV, so levels may lie further from one edge or both than is given, and one just inside the true gap may be missed. The edges' error also passes into the formation energies of charged states, and of those with a shallow or localised carrier.", "Another form of this crystal is 1 meV per atom lower, so this one may be unstable to a distortion that this supercell can't hold."], "on_the_method": {"known_error": "Twenty donors' levels were 0.15 eV from measured ones on average, but the seven deeper than 0.1 eV were 0.4 off and the worst 1.4; formation energies were 0.5 eV off for Schottky and Frenkel pairs, nearly all in halides, and a like calculation of neutral oxygen vacancies was 0.8 eV off."}}, "run_times": {"this_property": ["Our DFT code, r²SCAN single point (14 atoms, 48 k-points): 11 s on 4 vCPUs (Intel Xeon).", "Our DFT code, HSE06 single point with band energies (14 atoms, 30 k-points, bands at 2 k-points): 34 s on 16 vCPUs (AMD EPYC).", "Our DFT code, r²SCAN single point with band energies (14 atoms, 98 k-points, bands at 4 k-points): 17 s on 4 vCPUs (Intel Xeon).", "Our DFT code, r²SCAN DFPT Γ-point phonons, permittivity and Born charges with their ground state (14 atoms, 48 k-points, further k-points of its own for the field's response): 26 s on 16 vCPUs (AMD EPYC).", "pydefect, finite-size charge corrections, 19 runs: 2 to 3 s each on 4 vCPUs (Intel Xeon), summing to 39 s.", "Its runs, timed or not, include those on the perfect crystal, and any on an element, but not those behind its hull of competing phases."]}}